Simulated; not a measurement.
{"formula": "Ca4MgNi3Si8O24", "space_group": "C2", "property": "band gap", "method": {"name": "HSE06, without phonons or spin–orbit coupling", "program": "dft", "known_error": "In our tests on 44 magnetic insulators of 3d metals, HSE06 missed the measured gap, mostly an edge of absorption, by 0.7 eV on average, and was usually too wide."}, "notes": ["Excitations within a partly filled d shell can absorb light far below this gap.", "The remaining notes are on the crystal's structure and ground state.", "r²SCAN+U can choose the wrong magnetic order, or give one to a crystal that really has none."], "structure": {"cell": {"a": 9.764, "b": 8.893, "c": 10.487, "beta": 105.93}, "sites": [["Ca", "2a", 0, 0.0013, 0], ["Ca", "2b", 0, 0.0004, 0.5], ["Ca", "4c", 0.001, 0.4039, 0.7484], ["Mg", "2a", 0, 0.6121, 0], ["Ni", "2b", 0, 0.6123, 0.5], ["Ni", "4c", 0.0001, 0.7937, 0.7501], ["Si", "4c", 0.2133, 0.1093, 0.7604], ["Si", "4c", 0.2129, 0.11, 0.2606], ["Si", "4c", 0.2131, 0.2958, 0.5109], ["Si", "4c", 0.2128, 0.2965, 0.0103], ["O", "4c", 0.1161, 0.616, 0.6965], ["O", "4c", 0.1159, 0.7897, 0.4464], ["O", "4c", 0.1163, 0.7901, 0.9469], ["O", "4c", 0.1159, 0.6149, 0.1962], ["O", "4c", 0.138, 0.4536, 0.9648], ["O", "4c", 0.1397, 0.4539, 0.4654], ["O", "4c", 0.1397, 0.9518, 0.215], ["O", "4c", 0.1394, 0.9516, 0.7145], ["O", "4c", 0.1487, 0.1846, 0.3779], ["O", "4c", 0.1489, 0.1843, 0.8776], ["O", "4c", 0.1489, 0.2211, 0.1277], ["O", "4c", 0.1487, 0.2211, 0.6279]], "relaxed_in": "r²SCAN+U (U = 2.4 eV on Ni)", "starting_structure": "a calculated one from the Materials Project"}, "values": {"band_gap_eV": 6.04, "gap_type": null, "least_direct_gap_eV": null, "sizes_of_the_largest_moments_within_atomic_spheres_μB": {"Ni": 1.74}}, "ground_state": {"method": "r²SCAN+U", "program": "dft", "energy_above_hull_meV_per_atom": 0, "band_gap_eV": 4.76, "magnetic_order": "antiferromagnetic"}, "notes_on_the_results": {"notes": ["Whether the gap is direct is left open, since the calculated cell, of 80 atoms, is nearly 4 copies of a smaller one, whose bands it folds together."]}, "run_times": {"this_property": ["HSE06 single point with band energies (80 atoms, 6 k-points, bands at 6 k-points, spin-polarised): 2.1 min on 32 vCPUs (AMD EPYC)."]}}